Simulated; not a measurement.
{"formula": "La8IrZn2", "space_group": "C2/m", "property": "plasma frequency and Fermi velocity", "method": {"name": "r²SCAN", "program": "The DFT code and BoltzTraP2 26.3.1", "known_error": "In our tests on 28 metals, its plasma frequencies missed the measured ones by 13% in the median and were mostly too high, most of all in the magnets Fe and FeSn, at 1.7 and 2.6 times the measured."}, "notes": ["BoltzTraP2 interpolated the bands from 4015 irreducible k-points. The sums over the Fermi surface are at 300 K, without spin–orbit coupling. The plasma frequency is Drude's, unscreened. All electrons are taken to have one mean free path λ, which isn't calculated. Correlations that make electrons heavier are left out."], "values": {"plasma_frequency_eV": 2.25, "rms_fermi_velocity_1e5_m_per_s": 2.72, "resistivity_times_mean_free_path_1e-16_ohm_m2": 28.4, "lowest_plasma_frequency_eV": 1.91, "highest_plasma_frequency_eV": 2.6, "resistivity_times_mean_free_path_along_best_axis_1e-16_ohm_m2": 21.6, "resistivity_times_mean_free_path_along_worst_axis_1e-16_ohm_m2": 38.5}, "structure": {"cell": {"a": 18.628, "b": 5.313, "c": 6.894, "beta": 100}, "sites": [["La", "4i", 0.0876, 0, 0.4262], ["La", "4i", 0.1561, 0, 0.9483], ["La", "4i", 0.2969, 0, 0.6885], ["La", "4i", 0.4711, 0, 0.2061], ["Ir", "2a", 0, 0, 0], ["Zn", "4i", 0.3033, 0, 0.253]], "relaxed_in": "r²SCAN", "starting_structure": "a calculated one from the Alexandria database"}, "ground_state": {"method": "r²SCAN", "program": "dft", "energy_above_hull_meV_per_atom": 40, "magnetic_order": "none"}, "notes_on_the_results": {"notes": ["The plasma frequency is 2.60 eV along b, 2.18 at 25° from c and 1.91 at 14° from [101], with a root mean square of 2.25. On their own k-mesh, these sums have 0.80 states per eV and atom at the Fermi level.", "The resistivity times λ is 21.6 × 10⁻¹⁶ Ω m² along b, 30.0 at 27° from c and 38.5 at 16° from [101], with a harmonic mean of 28.4."]}, "run_times": {"this_property": ["r²SCAN single point with band energies, 11 runs (11 atoms, 144 k-points): from 17 s (bands at 69 k-points) to 88 s (bands at 1,403 k-points) on 16 vCPUs (AMD EPYC), summing to 8.6 min.", "BoltzTraP2, band interpolation and Boltzmann transport, 4 runs (11 atoms, 9 bands): from 3 s (69 irreducible k-points) to 14 s (1,403 irreducible k-points) on 4 vCPUs (AMD EPYC), summing to 23 s.", "BoltzTraP2, band interpolation and Boltzmann transport (11 atoms, 9 bands, 4,015 irreducible k-points): 52 s on 32 vCPUs (AMD EPYC).", "Together these used 2.8 vCPU-hours."]}}